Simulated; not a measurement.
{"formula": "LaTa3O9", "space_group": "Pnma", "property": "band gap", "method": {"name": "HSE06, without phonons or spin–orbit coupling, but for the values that name the coupling", "program": "dft"}, "notes": ["The change that spin–orbit coupling makes to the gap is from HSE06 made self-consistent with it.", "Coordinates of k are in the reciprocal axes of the conventional cell."], "structure": {"cell": {"a": 6.589, "b": 7.685, "c": 12.528}, "sites": [["La", "4c", 0.0486, 0.25, 0.5231], ["Ta", "4a", 0, 0, 0], ["Ta", "8d", 0.2188, 0.0022, 0.2836], ["O", "4c", 0.1918, 0.25, 0.3186], ["O", "4c", 0.2938, 0.25, 0.7959], ["O", "4c", 0.4364, 0.25, 0.5204], ["O", "8d", 0.0271, 0.0327, 0.1565], ["O", "8d", 0.0899, 0.017, 0.6657], ["O", "8d", 0.2165, 0.5278, 0.4568]], "relaxed_in": "r²SCAN", "starting_structure": "a measured one from the Crystallography Open Database"}, "values": {"band_gap_eV": 4.33, "gap_type": "indirect, but nearly direct", "valence_top_at": "Γ", "conduction_bottom_at": "zone-boundary point k = (0.5, 0, 0)", "least_direct_gap_eV": 4.34, "least_direct_gap_at": "Γ", "band_gap_with_spin_orbit_eV": 4.31, "gap_type_with_spin_orbit": "direct, or nearly so", "least_direct_gap_with_spin_orbit_eV": 4.31}, "measured": ["Measured on LaTa3O9 (perovskite): band gap 3.87 eV."], "ground_state": {"method": "r²SCAN", "program": "dft", "energy_above_hull_meV_per_atom": 0, "band_gap_eV": 3.3, "band_gap_with_spin_orbit_eV": 3.27, "magnetic_order": "none"}, "notes_on_the_results": {"on_the_method": {"known_error": "In our tests on 35 oxides of early transition metals to which it gave over 4 eV, HSE06's gap was always wider than the measured one, mostly an edge of absorption, by 1.0 eV on average."}}, "run_times": {"this_property": ["HSE06 single point (52 atoms, 8 k-points): 30 s on 16 vCPUs (AMD EPYC).", "HSE06+SOC single point (52 atoms, 8 k-points): 2.4 min on 32 vCPUs (AMD EPYC).", "Together these used 83 vCPU-minutes."]}}